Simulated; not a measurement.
{"formula": "Ca2Pd4AgAs3", "space_group": "P-4m2", "property": "optical response and colour of a metal", "method": {"name": "r²SCAN", "program": "dft", "known_error": "In our tests on 21 metals, its reflectance near 633 nm missed the measured one by 4 percentage points in the median, but by 19 to 28 in copper, TiN and AuAl₂, and in an earlier test by 38 in VN."}, "notes": ["The spectrum is that of independent particles, without local fields or spin–orbit coupling. The free electrons' damping isn't calculated, but taken as 0.1 eV. The transitions between bands are smeared by 0.1 eV, and their lifetimes, which would smooth peaks and dips, are left out.", "A reflectance is a flat surface's at normal incidence, and the colour is that of its mirror reflection in daylight. They and ε are means over polarisations. The film is free-standing and has that mean ε, and the sunlight is AM1.5G. The sphere is far smaller than the wavelength, and a value for a range is a mean over photon energy.", "The lowest plasmon is taken as the first energy at which ε₁ rises through zero with an ε₂ under 2, or under 5 if that zero is sharp. The strongest peak of energy loss can lie far higher. Over 8 eV ε₁ often grazes zero, so the plasmon can be many eV wide, and another zero could have counted. Its energy hasn't been tested against measurement."], "structure": {"cell": {"a": 4.251, "c": 10.609}, "sites": [["Ca", "2g", 0, 0.5, 0.2463], ["Pd", "1a", 0, 0, 0], ["Pd", "1b", 0.5, 0.5, 0], ["Pd", "2g", 0, 0.5, 0.6453], ["Ag", "1c", 0.5, 0.5, 0.5], ["As", "1d", 0, 0, 0.5], ["As", "2g", 0, 0.5, 0.8692]], "relaxed_in": "r²SCAN", "starting_structure": "a calculated one from the Alexandria database"}, "values": {"unscreened_plasma_energy_of_free_electrons_eV": 4.07, "least_unscreened_plasma_energy_over_polarisations_eV": 3.86, "polarisation_of_plasmon_and_onset": "none, as they are those of the mean ε", "lowest_plasmon_eV": 13.86, "interband_onset_eV": null, "reflectance_percent": {"450 nm": 39, "550 nm": 49, "633 nm": 56, "650 nm": 56}, "permittivity_at_633_nm": {"ε1": -5.0, "ε2": 13}, "interband_ε2": {"0.5 eV": 45, "0.75 eV": 31, "1 eV": 27, "1.25 eV": 19, "1.5 eV": 14, "2 eV": 12, "3 eV": 8.2, "5 eV": 5.5}, "plasmonic_quality_−ε1/ε2_at_633_nm": 0.39, "colour_CIELAB": {"L*": 76, "a*": 3, "b*": 12, "C*": 12}, "sunlight_absorbed_by_an_opaque_piece_percent": 45, "daylight_through_a_10_nm_film_percent": 43, "width_of_hyperbolic_range_eV": 0.0, "absorption_of_a_small_sphere_in_water_um2_per_um3": {"400 to 700 nm": 25, "700 to 1350 nm": 8.1}, "mean_interband_ε2_from_800_to_2500_nm": 26}, "ground_state": {"method": "r²SCAN", "program": "dft", "energy_above_hull_meV_per_atom": 81, "magnetic_order": "none"}, "notes_on_the_results": {"notes": ["The free electrons' plasma energy is 4.07 eV (4.2 across c and 3.9 along c). The mean ε₁ first rises through zero at 2.43 eV, but with an ε₂ of 7.6 that is too damped to count as a plasmon. The lowest zero that is sharp, or has little loss, is the plasmon at 13.86 eV.", "The mean ε₂ of the transitions between bands is already over 1 at 0.3 eV, the lowest energy that is looked at, so no onset is given. A clear window, in which it stays under 1 just above the plasmon, is looked for only where the plasmon lies under 5 eV.", "At 633 nm, by axis, ε is −0.62 + 13i across c and −14 + 13i along c. Depending on the polarisation, it reflects 48% across c and 72% along c, a contrast of 25 points by the unrounded values.", "The absorption of a small sphere of it in water has no strong, clear peak between 0.5 and 5 eV, but rises to 52 μm² per μm³ by 5 eV. The sphere's plasmon needs ε₁ near −3.5 and a small ε₂.", "From 2.22 eV to 3.22 eV, ε₁ is negative for one polarisation and positive for another, and that is the widest of several such stretches. But to count as hyperbolic it has to be larger in size than ε₂ in both, and no such range is 0.05 eV wide. Within that stretch it comes nearest at 2.48 eV, where ε is 2.7 + 9.2i across c and −3.9 + 4.9i along c."]}, "run_times": {"this_property": ["r²SCAN single point with independent-particle optics (10 atoms, 294 k-points, 147-point k-mesh for the optics, 167 bands, k·p interpolation between the k-points): 2.8 min on 4 vCPUs (Intel Xeon)."]}}